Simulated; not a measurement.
{"formula": "ErPS", "space_group": "Pnma", "property": "dielectric response", "method": {"name": "r²SCAN perturbation theory, at 0 K", "program": "our DFT code", "known_error": "In our tests against measurements, in r²SCAN, electronic permittivities of main-group and closed-shell compounds were typically 4% too high (65 crystals), and static ones under 20 were 4% off (85, mostly measured at room temperature), but no tested crystal had 4f in the core without being an oxide."}, "notes": ["In our tests on crystals that have gaps under 1.5 eV and no Pb or Bi, the electronic permittivity was up to 40% off.", "The indices and the reflectance, at normal incidence, hold well below the gap and above the vibrations, and the polarisability is by Clausius and Mossotti's relation. A single permittivity is a mean over directions, and the single index and the reflectance follow from the mean electronic permittivity. The principal indices are listed lowest first, and the birefringence is their spread.", "Tensors have x along a and y in the plane of a and b, and a Born tensor is that of the atom at its site's listed position, with a row for each direction of the field. An element's sites are numbered in the structure's order.", "The listed frequencies are harmonic, at Γ and transverse, with each degenerate set given once. Stability away from Γ wasn't calculated.", "The remaining notes are on the crystal's structure and ground state.", "Er is calculated as trivalent, with its 4f electrons held in the core, so their moment and levels are left out. Its PAW file is pslibrary's, regenerated with an added f projector that was set by agreement with VASP."], "caution": "Some of these results are doubtful; see the notes after them.", "values": {"static_permittivity": 19.3, "electronic_permittivity": 11.6, "ionic_permittivity": 7.75, "refractive_index": 3.41, "principal_refractive_indices": [3.081, 3.411, 3.696], "birefringence": 0.615, "reflectance_below_the_gap": 0.298, "electronic_polarisability_Å3_per_formula_unit": 10.8, "static_permittivity_tensor": [[18.4, 0, 0], [0, 24.1, 0], [0, 0, 15.5]], "electronic_permittivity_tensor": [[11.6, 0, 0], [0, 13.7, 0], [0, 0, 9.49]], "born_charges_e": [{"site": "Er1", "mean": 3.67, "tensor": [[3.28, 0, 0.14], [0, 3.8, 0], [0.28, 0, 3.93]]}, {"site": "Er2", "mean": 3.55, "tensor": [[3.87, 0, 0.19], [0, 3.49, 0], [0.15, 0, 3.3]]}, {"site": "P", "mean": -1.08, "tensor": [[-0.9, -0.23, -0.1], [-0.92, -0.94, 0], [-0.18, 0.11, -1.4]]}, {"site": "S1", "mean": -2.61, "tensor": [[-2.88, 0, 0.02], [0, -2.67, 0], [0.03, 0, -2.26]]}, {"site": "S2", "mean": -2.45, "tensor": [[-2.46, 0, 0.02], [0, -2.74, 0], [0.02, 0, -2.17]]}], "infrared_active_frequencies_cm-1": [57, 86, 89, 91, 98, 114, 115, 116, 124, 125, 129, 205, 221, 232, 238, 242, 249, 251, 262, 265, 275, 275, 308, 314, 396, 396], "permittivity_that_each_adds": [0.0, 0.07, 0.0, 0.0, 1.93, 0.1, 0.05, 0.04, 0.6, 0.01, 0.01, 1.87, 1.19, 0.0, 1.44, 0.01, 0.01, 0.02, 0.31, 0.06, 0.0, 0.02, 0.0, 0.01, 0.0, 0.0], "other_optical_frequencies_cm-1": [44, 44, 58, 73, 74, 86, 88, 96, 98, 109, 109, 113, 116, 119, 130, 131, 221, 226, 234, 235, 238, 246, 248, 248, 252, 252, 256, 259, 265, 270, 273, 275, 278, 286, 287, 309, 312, 359, 359, 390, 390, 409, 409], "highest_polar_longitudinal_frequency_cm-1": 396}, "structure": {"cell": {"a": 5.305, "b": 5.275, "c": 16.562}, "sites": [["Er", "4c", 0.0124, 0.25, 0.1464], ["Er", "4c", 0.4853, 0.25, 0.8618], ["P", "8d", 0.208, 0.5364, 0.9974], ["S", "4c", 0.009, 0.25, 0.3156], ["S", "4c", 0.4867, 0.25, 0.6889]], "relaxed_in": "r²SCAN", "starting_structure": "a calculated one from the Materials Project"}, "ground_state": {"method": "r²SCAN", "program": "our DFT code", "energy_above_hull_meV_per_atom": 0, "magnetic_order_without_4f_moments": "none"}, "notes_on_the_results": {"notes": ["The least direct gap is only 0.34 eV in r²SCAN, whose gaps are usually too narrow, so the electronic permittivity and the figures that grow with it may be too large. In our tests r²SCAN's ε∞ was 7% above measurement in GaAs, but 29% in Cu₂O, whose band edge has d states.", "Of the 7.75 that the ions add to the mean permittivity, 1.93 comes from the vibration at 98 cm⁻¹ (kinetic energy 87% P and 13% Er), 1.87 from that at 205 cm⁻¹ (39% P, 34% S and 27% Er) and 1.44 from that at 238 cm⁻¹ (83% S and 15% Er). The polar vibrations' mean frequency, weighted by what each adds and taken over inverse squares, is 147 cm⁻¹.", "The lowest optical vibration's kinetic energy is 84% Er and 15% S, and the highest one's 100% P.", "The structure's symmetry forbids piezoelectricity.", "The remaining notes are on the crystal's structure and ground state.", "Learned potentials relaxed some other structures of this formula and put them higher, and DFT didn't calculate them, so one may still be lower.", "In r²SCAN, a gap as narrow as this crystal's is often half the real one, or less."]}, "run_times": {"this_property": ["Our DFT code, r²SCAN DFPT Γ-point phonons, permittivity and Born charges with their ground state (24 atoms, 100 k-points, 1,536-point k-mesh for the field's response in a reduced basis): 25 min on 16 vCPUs (Intel Xeon)."]}}